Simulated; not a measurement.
{"formula": "La2Pd6Cu", "space_group": "C2/m", "property": "Bader charges", "method": {"name": "r²SCAN, with Bader's analysis of the density", "program": "our DFT code", "known_error": "In our tests on over 100 crystals, our DFT code's and VASP's mean charges of an element differed by 0.01 e in the median, and by about 0.3 e at most, in perchlorates, where our DFT code's match a calculation with all the electrons."}, "notes": ["Sites are numbered by element in the order of the structure's list, and are given only where an element's atoms differ by 0.05 e or more.", "A Bader charge is not an oxidation state: in a salt it's usually smaller, and in an alloy it also counts how the atoms share the space.", "Our own script averages the atoms' charges, and gives any maximum of the density on a bond between two like atoms of a non-metal or metalloid to those atoms.", "Electrons between the atoms, as in an electride, count as an atom's unless the density has a maximum there."], "values": {"mean_charges_e": {"La": 1.57, "Pd": -0.52, "Cu": -0.02}, "charges_of_unlike_sites_e": {"Pd1": -0.48, "Pd2": -0.54}, "mean_basin_volumes_Å3": {"La": 20.5, "Pd": 19.0, "Cu": 13.5}}, "structure": {"cell": {"a": 9.789, "b": 5.685, "c": 6.252, "beta": 104.15}, "sites": [["La", "4i", 0.3596, 0, 0.1707], ["Pd", "4i", 0.1201, 0, 0.688], ["Pd", "8j", 0.1335, 0.2559, 0.3175], ["Cu", "2a", 0, 0, 0]], "relaxed_in": "r²SCAN", "starting_structure": "a calculated one from the Alexandria database"}, "ground_state": {"method": "r²SCAN", "program": "our DFT code", "energy_above_hull_meV_per_atom": 57, "magnetic_order": "none"}, "run_times": {"this_property": ["Our DFT code, r²SCAN single point with Bader charges (9 atoms, 540 k-points): 25 s on 16 vCPUs (Intel Xeon)."]}}